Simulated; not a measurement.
{"formula": "Y2WO6", "space_group": "P2_12_12_1", "property": "second-order optical susceptibility", "method": {"name": "r²SCAN perturbation theory to third order, for the electrons at low frequency with the ions held", "program": "The DFT code, with our own scripts for the figures over directions", "known_error": "In our tests on 17 crystals with gaps over 1.5 eV in r²SCAN, a main entry was typically 15% from the one measured with infrared light and at worst 3 times it, in NaNO₂, and small entries were far rougher."}, "notes": ["The response has local fields but no excitons, and keeps r²SCAN's own gap, which is about 3.9 eV on its k-mesh, though a mesh can miss the band edges.", "d is half of χ⁽²⁾, in Voigt's notation with x, y and z along a, b and c. Symmetry, and Kleinman's at low frequency, gives the entries that aren't listed, and all change sign in the inverted crystal.", "A powder's d is Kurtz and Perry's root mean square over orientations, which ignores phase matching. The largest d is a size, without its sign.", "Miller's ratio is the powder's d over the cube of the mean linear susceptibility.", "The values leave out spin–orbit coupling.", "The remaining notes are on the crystal's structure and ground state.", "A real form can lie above another if it is made at high pressure or temperature. DFT can also misrank two forms, as r²SCAN puts rutile above anatase, and hcp Co above bcc.", "In a wide-gap oxide of Ti, V, Nb, Ta, Mo or W, the gap in r²SCAN is typically 0 to 15% below the measured edge of absorption, by our tests."], "values": {"powder_d_pm_per_V": 0.19, "largest_d_with_pump_and_harmonic_polarised_alike_pm_per_V": 0.27, "light_polarised_for_that_d": "at θ = 55° from z and φ = 45° from x", "d_pm_per_V": {"d14": -0.23}, "refractive_indices_for_light_polarised": {"along a": 2.097, "along b": 2.063, "along c": 2.064}, "miller_ratio_pm_per_V": 0.005}, "structure": {"cell": {"a": 5.22, "b": 9.049, "c": 9.905}, "sites": [["Y", "4a", 0.0196, 0.103, 0.4656], ["Y", "4a", 0.0369, 0.2195, 0.8719], ["W", "4a", 0.0392, 0.495, 0.3471], ["O", "4a", 0.0827, 0.8439, 0.0307], ["O", "4a", 0.1749, 0.9528, 0.2965], ["O", "4a", 0.1831, 0.6374, 0.8194], ["O", "4a", 0.1932, 0.6392, 0.2365], ["O", "4a", 0.2307, 0.1129, 0.0679], ["O", "4a", 0.2525, 0.4102, 0.9936]], "relaxed_in": "r²SCAN", "starting_structure": "a measured one from the Crystallography Open Database"}, "ground_state": {"method": "r²SCAN", "program": "dft", "energy_above_hull_meV_per_atom": 16, "magnetic_order": "none"}, "notes_on_the_results": {"notes": ["The remaining notes are on the crystal's structure and ground state.", "The crystal lies 16 meV per atom above another structure of this formula, one from the Materials Project in space group P2/c."]}, "run_times": {"this_property": ["r²SCAN DFPT Raman tensors and χ⁽²⁾ with their ground state (36 atoms, 12 k-points, 24-point k-mesh for the density and further k-points of its own for the field's response): 3.0 min on 16 vCPUs (AMD EPYC)."]}}